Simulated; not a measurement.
{"formula": "ZrIr2Zn", "space_group": "P4/mmm", "property": "optical response and colour of a metal", "method": {"name": "r²SCAN", "program": "dft", "known_error": "In our tests on 21 metals, its reflectance near 633 nm missed the measured one by 4 percentage points in the median, but by 19 to 28 in copper, TiN and AuAl₂, and in an earlier test by 38 in VN."}, "notes": ["The spectrum is that of independent particles, without local fields or spin–orbit coupling. The free electrons' damping isn't calculated, but taken as 0.1 eV. The transitions between bands are smeared by 0.1 eV, and their lifetimes, which would smooth peaks and dips, are left out.", "A reflectance is a flat surface's at normal incidence, and the colour is that of its mirror reflection in daylight. They and ε are means over polarisations. The film is free-standing and has that mean ε, and the sunlight is AM1.5G. The sphere is far smaller than the wavelength, and a value for a range is a mean over photon energy.", "The lowest plasmon is taken as the first energy at which ε₁ rises through zero with an ε₂ under 2, or under 5 if that zero is sharp. The strongest peak of energy loss can lie far higher. Over 8 eV ε₁ often grazes zero, so the plasmon can be many eV wide, and another zero could have counted. Its energy hasn't been tested against measurement."], "structure": {"cell": {"a": 3.243, "c": 5.97}, "sites": [["Zr", "1a", 0, 0, 0], ["Ir", "2h", 0.5, 0.5, 0.2634], ["Zn", "1b", 0, 0, 0.5]], "relaxed_in": "r²SCAN", "starting_structure": "a calculated one from the Open Quantum Materials Database"}, "values": {"unscreened_plasma_energy_of_free_electrons_eV": 3.64, "least_unscreened_plasma_energy_over_polarisations_eV": 1.07, "polarisation_of_plasmon_and_onset": "across c", "lowest_plasmon_eV": 13.93, "interband_onset_eV": null, "reflectance_percent": {"450 nm": 48, "550 nm": 55, "633 nm": 54, "650 nm": 53}, "permittivity_at_633_nm": {"ε1": 13, "ε2": 28}, "interband_ε2": {"0.5 eV": 41, "0.75 eV": 28, "1 eV": 20, "1.25 eV": 21, "1.5 eV": 20, "2 eV": 28, "3 eV": 17, "5 eV": 15}, "colour_CIELAB": {"L*": 78, "a*": -1, "b*": 6, "C*": 6}, "sunlight_absorbed_by_an_opaque_piece_percent": 46, "daylight_through_a_10_nm_film_percent": 17, "width_of_hyperbolic_range_eV": 0.13, "absorption_of_a_small_sphere_in_water_um2_per_um3": {"400 to 700 nm": 11, "700 to 1350 nm": 4.7}, "mean_interband_ε2_from_800_to_2500_nm": 25}, "ground_state": {"method": "r²SCAN", "program": "dft", "energy_above_hull_meV_per_atom": 37, "magnetic_order": "none"}, "notes_on_the_results": {"notes": ["The free electrons' plasma energy is 3.64 eV (4.4 across c and 1.1 along c). The plasmon is given for light polarised across c, where the crystal conducts best. That polarisation's ε₁ first rises through zero at 1.25 eV, but with an ε₂ of 20 that is too damped to count as a plasmon. The lowest zero that is sharp, or has little loss, is the plasmon at 13.93 eV.", "Up to 8 eV, the mean ε₂ of the transitions between bands has a local peak of 29 at 2.0 eV. For light polarised across c, the ε₂ of the transitions between bands is already over 1 at 0.3 eV, the lowest energy that is looked at, so no onset is given. A clear window, in which it stays under 1 just above the plasmon, is looked for only where the plasmon lies under 5 eV.", "At 633 nm, depending on the polarisation, it reflects 52% across c and 59% along c, a contrast of 7 points.", "The absorption of a small sphere of it in water has no strong, clear peak between 0.5 and 5 eV, but rises to 37 μm² per μm³ by 5 eV. The sphere's plasmon needs ε₁ near −3.5 and a small ε₂.", "From 0.3 eV, the lowest energy that is looked at, to 0.43 eV the crystal is hyperbolic: ε₁ is negative for one polarisation and positive for another, and in both larger in size than ε₂. The loss matters least at 0.30 eV, where ε is −195 + 125i across c and 30 + 13i along c. Its upper end is set by the negative ε₁, and just beyond it ε is −70 + 72i across c.", "The remaining notes are on the crystal's structure and ground state.", "The crystal lies 37 meV per atom above another structure of this formula, one from the Materials Project in space group Fm-3m."]}, "run_times": {"this_property": ["r²SCAN single point with independent-particle optics (4 atoms, 968 k-points, 484-point k-mesh for the optics, 65 bands, k·p interpolation between the k-points): 45 s on 4 vCPUs (Intel Xeon)."]}}